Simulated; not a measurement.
{"material": "amorphous Ge₅₀Se₂₄Te₁₇S₉", "nominal_atomic_percent": {"Ge": 50.0, "S": 9.0, "Se": 24.0, "Te": 17.0}, "how_its_cells_were_made": "A learned potential (a NEP) cooled 6 melts of about 100 atoms (starting temperature 1200 K) at 0.7 K/ps, under 0.3 GPa, and another, PET-MAD, annealed them. VASP, in r²SCAN+rVV10 without spin, then relaxed each glass's atoms and volume at 0 K. The melts were cooled under a load, which was chosen to bring six trial glasses near their measured densities. So fast a quench leaves more disorder than a real glass has, and the composition may really crystallise or unmix.", "cells": 6, "density": {"method": "The volume that VASP's r²SCAN+rVV10 gave after the learned potential's quench.", "known_error": "It was about 4% under the measured density in 32 chalcogenide glasses and films.", "g_per_cm3": 4.88}, "thermal_conductivity": {"method": "Calculated by the harmonic theory of Allen and Feldman, in r²SCAN+rVV10 without spin, by our plane-wave PAW DFT code. That relaxed each cell's atoms again at its volume, to 0.003 eV/Å, and found its force constants by perturbation theory, at 300 eV and Γ. They were interpolated to 4×4×4 wavevectors, with the long-ranged forces of the Born charges. Those forces are left out in cells 1, 3, 4 and 5, where the filled and empty levels at that k-point, which may be a defect's, lie within 0.5 eV, and the levels there are smeared by 0.05 eV. A mode's diffusivity sums its couplings to the others by the heat flux, and we gave that sum's delta function a Gaussian's standard deviation of 0.4 to 0.42 meV, which is four spacings of the lower half of the modes. The modes have Bose–Einstein statistics, and the structure is frozen at every temperature. Anharmonicity, the long free paths of sound waves, any electrons' heat and a film's interfaces are left out.", "known_error": "It usually reads low, and it failed its check on changes. For about 35 chalcogenide glasses and films at room temperature, it gave a median of about 0.75 of the measured value, and 0.6 to 1.15 for eight in ten. Most bulk selenides read about 0.7, as did Ge₂Sb₂Te₅, the best-measured film, while one laboratory's films and two Te-rich glasses mostly read high. It followed the changes among bulk Ge–Ga–Se glasses, but among like tellurides it did worse than assuming none. Other temperatures are unchecked, and many such glasses soften or crystallise below 600 K.", "numerical_tests": "In tests on about ten chalcogenide cells, another k-point moved the value at 300 K by up to 4%, and the recommended 500 eV by about 1% at most. Leaving out the Born charges' forces lowered it by 2 to 6%. VASP's force constants, with our own sum, gave 7% more in one cell. Twice the atoms moved GeSe₂'s by −1 ± 3%.", "at_300_k_w_per_m_k": 0.192, "its_standard_error_over_the_cells": 0.004, "by_cell_at_300_k_w_per_m_k": {"1": 0.21, "2": 0.185, "3": 0.186, "4": 0.189, "5": 0.192, "6": 0.188}, "thermal_diffusivity_at_300_k_mm2_per_s": 0.132, "by_temperature_w_per_m_k": {"100 K": 0.171, "150 K": 0.183, "200 K": 0.188, "250 K": 0.19, "300 K": 0.192, "400 K": 0.193, "500 K": 0.194, "600 K": 0.194}}, "minimum_thermal_conductivity": {"method": "Cahill and Pohl's formula, for comparison, with the speeds of sound from Voigt's averages of VASP's r²SCAN+rVV10 elastic constants. For those a learned potential proposed how the ions follow a strain.", "known_error": "It reads high. For about 35 chalcogenides, the value at 300 K was a median 1.3 times the measured one, and 1.1 to 2.1 for eight in ten. Such cells' Young's moduli average about 14% under the measured ones, so the speeds are probably a little low.", "longitudinal_and_transverse_speeds_km_per_s": [2.88, 1.6], "at_300_k_w_per_m_k": 0.37, "at_high_temperature_w_per_m_k": 0.37}, "thermodynamics": {"method": "Our harmonic sums over the same r²SCAN+rVV10 modes of our DFT code, at constant volume.", "known_error": "They weren't checked against measurements. They leave out anharmonicity, expansion, the glass transition and the configurational entropy.", "heat_capacity_j_per_g_k": {"100 K": 0.219, "150 K": 0.26, "200 K": 0.28, "250 K": 0.291, "300 K": 0.297, "400 K": 0.303, "500 K": 0.307, "600 K": 0.308}, "vibrational_entropy_at_300_k_j_per_k_and_mole_of_atoms": 40.4, "zero_point_energy_mev_per_atom": 26.5}, "vibrations": {"method": "Our sums over the same harmonic r²SCAN+rVV10 modes and Allen–Feldman diffusivities of our DFT code, with the cells pooled. A participation ratio is 1 where all atoms share a mode's energy equally.", "known_error": "They weren't checked against measurements. In four cells of various glasses, VASP's wavenumbers agreed within about 5 cm⁻¹ (root mean square). So small a cell describes the lowest band poorly, and overstates a localised mode's participation ratio.", "columns": ["per cent of the modes", "their mean diffusivity in mm²/s", "per cent of the conductivity at 300 K", "their mean participation ratio at Γ", "per cent of the infrared intensity at Γ, by the Born charges of cells 2 and 6"], "by_wavenumber_per_cm": {"0 to 50": [12.9, 0.355, 36.4, 0.4, 3.2], "50 to 100": [28.0, 0.189, 41.7, 0.46, 11.8], "100 to 150": [16.3, 0.088, 11.1, 0.31, 18.7], "150 to 200": [16.1, 0.054, 6.6, 0.22, 22.2], "200 to 250": [13.7, 0.032, 3.2, 0.16, 14.7], "250 to 300": [8.7, 0.015, 0.9, 0.08, 11.2], "300 to 350": [2.5, 0.005, 0.1, 0.03, 7.8], "350 to 400": [1.6, 0.004, 0.0, 0.02, 9.9], "400 to 450": [0.1, 0.0, 0.0, 0.02, 0.4]}}, "run_times": ["r²SCAN+rVV10 relaxation, perturbation theory and Allen–Feldman sums in our DFT code, 4 runs (100 atoms): 767 to 959 s each on 16 vCPUs (AMD EPYC, Intel Xeon).", "r²SCAN+rVV10 relaxation, perturbation theory with a field and Allen–Feldman sums in our DFT code, 2 runs (100 atoms): 878 to 1,015 s each on 16 vCPUs (AMD EPYC)."]}